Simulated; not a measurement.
{"property": "how strain changes a hop's barrier", "host": "rutile GeO2", "formula": "GeO2", "defect": "Si on a site of Ge paired with a vacancy of Ge", "symbol": "Si_Ge–v_Ge", "method": "Plane-wave PAW DFT, in a supercell of 144 sites with one k-point away from Γ, Gaussian smearing of 0.01 eV and no symmetry, at 0 K and without vibrations, dispersion or spin–orbit coupling. The starts are the lowest form and the highest saddle of the lowest path for long-range travel that a search with elastic bands had found in r²SCAN, without strain and with an older build. That path keeps the vacancy within 5.2 Å of the guest. r²SCAN relaxed the atoms to 0.005 eV/Å without strain, and to 0.01 at each strain of the series. The saddle, to twice those forces, came from a minimum-mode search that tested its curvature and order once but not its ends, and was mostly followed by relaxations across that mode and our own Newton steps along it. HSE06 and PBEsol each moved the atoms again, without strain. Each method has its own lattice and elastic constants, and its cutoff's middle is 570 eV in r²SCAN, 510 eV in HSE06 and 510 eV in PBEsol. Each relaxed cell was searched for lower electronic states. A strained one starts from the unstrained structure and magnetic order, so another form may come lower under strain. Dipoles come from the stress less the perfect supercell's, averaged over the defect's own symmetry. Charged formation energies have Kumagai and Oba's correction, with r²SCAN's static permittivity and its slope in the strain. Their dipoles take the band edge's own slope, in place of the program's estimated offset. A barrier is a plain difference of energies.", "known_error": "This kind missed its check against measurements. The main methods missed five measured migration volumes, all small, by 93% of their mean size on average. Only one was in a host with a gap, germanium, where r²SCAN has the right sign but over twice the size. No saddle's anisotropy was checked. A migration volume can depend on the supercell's size, mostly in oxides and Ge. In r²SCAN a larger supercell changed 13 of 77 migration volumes by over 10% and 0.5 Å³, with a median of 19% among those. Ten of them were among the 32 in oxides, and two among the five in Ge.", "definitions": "Strain and stress are positive in tension. The conventional cell's a lies along x and its b in the plane of x and y, and tensors are listed as xx, yy, zz, yz, xz and xy. The elastic dipole is minus the formation energy's slope in the strain, with the atoms' chemical potentials fixed. The relaxation volume is that energy's slope in the pressure, where 1 Å³ is 6.24 meV/GPa. It's the crystal's change of volume at a fixed number of sites. An atom's listed neighbours are only its nearest, and may leave out bonds that are over about a tenth longer. So these volumes and the series leave out the new site that a vacancy's atom may take elsewhere, which its formation volume and enthalpy would include. A charged defect's values depend on where its electrons go, and have the Fermi level tied to the valence band's top unless they name the conduction band. Where a strain splits either edge, dipoles and slopes take its mean. The barrier is the saddle's energy over the lowest form's, which needn't lie beside it, and leaves out the defect's formation. The migration dipole is the saddle's less the mean over the lowest form's orientations, and a positive migration volume means that pressure raises the barrier. Under biaxial strain the crystal is a film on the named plane with a free face, and under uniaxial stress a bar along the named direction with free sides, both by linear elasticity.", "notes": ["Another form lay within 0.15 eV of the lowest, and could fall below it under strain.", "Another path's top lay within 0.15 eV of this saddle, and could come lower under strain.", "This charge needn't be the stable one at a given Fermi level.", "Without strain, one such path runs only along one line, or any equivalent one, and the search found none as low that spreads further.", "In r²SCAN the correction for the charge's images gives +5 Å³ of the relaxation volume of the lowest form, which is less sure for that.", "In r²SCAN the correction for the charge's images gives +5 Å³ of the relaxation volume of the saddle, which is less sure for that."], "host_crystal": {"space_group": "P4_2/mnm", "a_b_c_Å": {"r²SCAN": [4.412, 4.412, 2.87], "HSE06": [4.408, 4.408, 2.861], "PBEsol": [4.428, 4.428, 2.884]}, "volume_per_atom_Å3": {"r²SCAN": 9.31, "HSE06": 9.27, "PBEsol": 9.42}, "bulk_modulus_GPa": {"r²SCAN": 241, "HSE06": 244, "PBEsol": 220}, "elastic_constants_in_r²SCAN_GPa": {"C11": 324, "C12": 181, "C13": 177, "C33": 581, "C44": 157, "C66": 259}, "band_gap_eV": {"r²SCAN": 2.5, "HSE06": 3.85, "PBEsol": 1.58}, "gap_under_pressure_meV_per_GPa": {"r²SCAN": 51.4, "HSE06": 52.8, "PBEsol": 51.4}}, "lowest_form": {"charge": -4, "net_spin_μB": 0, "structure_in_r²SCAN": {"point_group_within_0.1_Å": "mm2", "in_words": "One Si has 2 O at 1.65 Å and 4 O at 1.88 to 1.92 Å, and lies 0.15 Å from a site of Ge, which in the perfect crystal has 6 neighbours at a mean 1.89 Å. A site of Ge, which in the perfect crystal has 6 neighbours at a mean 1.89 Å, is empty, with 6 O at 1.99 to 2.04 Å from its middle.", "nearest_atoms_Å": ["Si 0.00 0.00 -1.36", "O -0.88 0.88 -0.27", "O 0.88 -0.88 -0.27", "O -1.32 -1.32 -1.51", "O 1.32 1.32 -1.51", "O -0.83 0.83 -2.88", "O 0.83 -0.83 -2.88", "O 0.91 -0.91 2.87", "O -1.41 -1.41 1.37", "O -0.91 0.91 2.87", "O 1.41 1.41 1.37"]}, "Bader_charges_and_volumes_in_r²SCAN": "Si +3.33 e and 2.6 Å³; the perfect host's Ge +2.61 e and 5.9 Å³; the perfect host's O -1.31 e and 11.0 Å³", "elastic_dipole_eV": {"r²SCAN": [10.2, 10.2, 3.1, 0.0, 0.0, 2.3], "HSE06": [10.9, 10.9, 3.7, 0.0, 0.0, 2.3], "PBEsol": [9.4, 9.4, 2.4, 0.0, 0.0, 2.4]}, "relaxation_volume_Å3": {"r²SCAN": 6.1, "HSE06": 6.4, "PBEsol": 6.1}, "relaxation_volume_with_the_Fermi_level_at_the_conduction_band_Å3": {"r²SCAN": -26.9, "HSE06": -27.4, "PBEsol": -26.9}}, "saddle": {"charge": -4, "net_spin_μB": 0, "structure_in_r²SCAN": {"point_group_within_0.1_Å": "m", "in_words": "One Si has 6 O at 1.64 to 1.89 Å, and lies 0.20 Å from a site of Ge, which in the perfect crystal has 6 neighbours at a mean 1.89 Å. One Ge lies between the sites, with 1 O at 1.60 Å and 2 O at 1.76 Å. A site of Ge, which in the perfect crystal has 6 neighbours at a mean 1.89 Å, is empty, with 6 O at 1.91 to 2.16 Å from its middle. A site of Ge, which in the perfect crystal has 6 neighbours at a mean 1.89 Å, is empty, with 6 O at 1.90 to 2.15 Å from its middle. The host's other largest moves are O by 0.38 Å.", "nearest_atoms_Å": ["Ge 0.64 -0.64 0.57", "Si -1.04 1.04 -1.64", "O -0.20 0.20 -0.50", "O -1.85 1.85 -0.44", "O 0.46 -2.21 1.33", "O 2.21 -0.46 1.33", "O -1.79 1.79 -3.05", "O -0.14 0.14 -3.00", "O -2.28 -0.39 -1.65", "O 0.39 2.28 -1.65", "O 0.40 -2.18 -1.61", "O 2.18 -0.40 -1.61", "O -1.77 1.77 2.71", "O 0.11 -0.11 2.62", "O -2.27 -0.53 1.23", "O 0.53 2.27 1.23", "O 2.73 -2.73 -0.15"]}, "Bader_charges_and_volumes_in_r²SCAN": "Si +3.36 e and 2.5 Å³; Ge +2.52 e and 7.6 Å³", "elastic_dipole_eV": {"r²SCAN": [20.4, 20.4, 8.5, -8.7, 8.7, -2.7], "HSE06": [21.3, 21.3, 9.3, -8.8, 8.8, -2.6], "PBEsol": [18.6, 18.6, 6.9, -8.3, 8.3, -2.9]}, "relaxation_volume_Å3": {"r²SCAN": 12.3, "HSE06": 12.8, "PBEsol": 12.3}, "relaxation_volume_with_the_Fermi_level_at_the_conduction_band_Å3": {"r²SCAN": -20.6, "HSE06": -21.0, "PBEsol": -20.7}}, "hop": {"largest_moves_between_its_ends": "Ge by (-1.6, 1.0, 1.3) Å", "barrier_eV": {"r²SCAN": 2.79, "HSE06": 2.77, "PBEsol": 2.63}, "migration_dipole_eV": {"r²SCAN": [10.2, 10.2, 5.5, -8.7, 8.7, -2.7], "HSE06": [10.5, 10.5, 5.6, -8.8, 8.8, -2.6], "PBEsol": [9.3, 9.3, 4.6, -8.3, 8.3, -2.9]}, "migration_volume_Å3": {"r²SCAN": 6.3, "HSE06": 6.4, "PBEsol": 6.3}, "slopes_of_the_barrier": {"meV_per_%_of_biaxial_strain": {"(0 0 1)": {"r²SCAN": -171, "HSE06": -175, "PBEsol": -158}}, "meV_per_%_of_strain_under_uniaxial_stress": {"[1 0 0]": {"r²SCAN": -45, "HSE06": -48, "PBEsol": -39}}}, "classical_rates_with_an_assumed_prefactor_of_1e13_per_s": {"at_400_°C": {"log10_of_hops_per_s": {"r²SCAN": -7.9, "HSE06": -7.7, "PBEsol": -6.7}, "factor_at_1_GPa_of_pressure": {"r²SCAN": 0.51, "HSE06": 0.5, "PBEsol": 0.51}, "range_of_the_methods_in_decades": 1.2}}}, "agreement_of_the_methods": "Each of the defect's volumes and slopes has 3 methods. Of the 7 that aren't close to zero, they agree on every sign, and their range is a median 4% of the largest size.", "series_in_r²SCAN": {"hydrostatic_pressure": {"volume_change_%": [-1.5, 0.0, 1.5], "pressure_GPa": [3.79, 0.0, -3.44], "lowest_form": {"mean_distance_from_Si_to_its_2_nearest_O_Å": [1.649, 1.651, 1.654], "mean_distance_from_an_empty_site_of_Ge_to_its_neighbours_Å": [1.987, 2.007, 2.026]}, "saddle": {"mean_distance_from_Si_to_its_3_nearest_O_Å": [1.681, 1.685, 1.69], "mean_distance_from_an_empty_site_of_Ge_to_its_neighbours_less_any_that_has_left_its_site_Å": [1.976, 1.991, 2.007]}, "barrier_eV": [2.928, 2.786, 2.644]}, "biaxial_strain_on_(0 0 1)": {"strain_%": [-2.0, -1.0, 0.0, 1.0, 2.0], "stress_GPa": [-8.91, -4.21, 0.0, 3.72, 6.98], "volume_change_per_unit_strain": 1.39, "lowest_form": {"mean_distance_from_Si_to_its_2_nearest_O_Å": [1.651, 1.651, 1.651, 1.652, 1.651], "mean_distance_from_an_empty_site_of_Ge_to_its_neighbours_Å": [1.98, 1.994, 2.007, 2.018, 2.028]}, "saddle": {"mean_distance_from_Si_to_its_3_nearest_O_Å": [1.686, 1.686, 1.685, 1.685, 1.684], "mean_distance_from_an_empty_site_of_Ge_to_its_neighbours_less_any_that_has_left_its_site_Å": [1.971, 1.982, 1.991, 2.0, 2.01]}, "barrier_eV": [3.119, 2.955, 2.786, 2.615, 2.444]}, "uniaxial_stress_along_[1 0 0]": {"strain_%": [-1.0, 0.0, 1.0], "stress_GPa": [-2.09, 0.0, 2.06], "volume_change_per_unit_strain": 0.37, "lowest_form": {"mean_distance_from_Si_to_its_2_nearest_O_Å": [1.651, 1.651, 1.651], "mean_distance_from_an_empty_site_of_Ge_to_its_neighbours_Å": [2.004, 2.007, 2.01]}, "saddle": {"mean_distance_from_Si_to_its_3_nearest_O_Å": [1.689, 1.685, 1.688], "mean_distance_from_an_empty_site_of_Ge_to_its_neighbours_less_any_that_has_left_its_site_Å": [1.989, 1.991, 1.994]}, "barrier_eV": [2.808, 2.786, 2.722]}}, "run_times": ["r²SCAN relaxation and search for lower states of the perfect supercell, in the DFT code (144 atoms): 155 s on 8 vCPUs (Intel Xeon).", "r²SCAN relaxation and search for lower states, in the DFT code (143 atoms): 216 s on 8 vCPUs (Intel Xeon).", "r²SCAN relaxations and searches for lower states under strain of the perfect supercell, in the DFT code, 3 runs (144 atoms): 259 to 333 s each on 8 vCPUs (AMD EPYC).", "r²SCAN relaxations and searches for lower states under strain, in the DFT code (143 atoms): 1,137 s on 8 vCPUs (Intel Xeon).", "r²SCAN saddle search and search for lower states, in the DFT code (143 atoms): 932 s on 8 vCPUs (Intel Xeon).", "r²SCAN saddle searches and searches for lower states under strain, in the DFT code (143 atoms): 1,295 s on 8 vCPUs (Intel Xeon).", "HSE06 relaxation and search for lower states of the perfect supercell, in the DFT code (144 atoms): 21 s on one H200.", "HSE06 relaxation and search for lower states, in the DFT code (143 atoms): 1,097 s on 16 vCPUs (Intel Xeon).", "HSE06 saddle search and search for lower states, in the DFT code (143 atoms): 1,992 s on 16 vCPUs (Intel Xeon).", "PBEsol relaxation and search for lower states of the perfect supercell, in the DFT code (144 atoms): 51 s on 8 vCPUs (AMD EPYC).", "PBEsol relaxation and search for lower states, in the DFT code (143 atoms): 198 s on 8 vCPUs (Intel Xeon).", "PBEsol saddle search and search for lower states, in the DFT code (143 atoms): 137 s on 8 vCPUs (AMD EPYC)."]}